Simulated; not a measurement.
{"formula": "Y2Cr2O7", "space_group": "C2/m", "property": "orbital make-up of the electronic states", "method": {"name": "r²SCAN+U (U = 1 eV on Cr), with Löwdin's projections of the states", "program": "our DFT code", "known_error": "In our tests on eleven compounds of Cr to Ni, VASP's U, which acts on other orbitals than our DFT code's, gave the d states 1 to 9 points more of the valence edge, in one made the lowest empty state another band's, and moved the d states' centre up by up to 0.4 eV and the anion's p down by up to 0.6 in the five where those were compared, while another choice of orbitals often changes a share by 10 to 60% of itself."}, "notes": ["Our DFT code projects the states on free atoms' orbitals, made orthogonal by Löwdin's method, and our own script averages over energy, so counts and shares are approximate.", "A shell's centre is the mean energy of the middle 80% of its filled states, over all its element's atoms, and its marks are the means around their 10% and 90% points. Its count includes its share of the bonds, so a formally empty shell has one too.", "What a shell has below the lowest energy that is counted, as in the 2s bands of N, O and F, is left out, so its count can be short.", "Energies are from the valence-band top, and states are counted down to −12 eV. A shell may have gaps between its marks, so its centre is a mean and needn't be a level. Weight in a distant band can pull a mark far out, and the centre too.", "The U lowers the filled states of the shell that it acts on and raises the empty ones, so these figures depend on its size.", "The shares of the highest filled and the lowest empty state are means over any states that are degenerate with them. Those within 0.3 eV can differ, since a flatter band nearby can outweigh that state.", "The rest of the states lies in shells that aren't named, such as most elements' outer s, or in no orbital, as between the atoms. Most metals' empty p shells aren't projected on, so their neighbours' counts and shares take in part of that weight.", "The d shell of Y is wide enough to take in part of the neighbours' states, so its weight in the filled states can be too high.", "The remaining notes are on the crystal's structure and ground state.", "In our tests on oxides, the gap in r²SCAN with a U missed measured ones by 0.5 eV on average, and was about as often too wide as too narrow.", "r²SCAN+U can choose the wrong magnetic order, or give one to a crystal that really has none."], "caution": "The crystal's structure or ground state is in some doubt; see the notes after the results.", "structure": {"cell": {"a": 6.769, "b": 9.311, "c": 5.052, "beta": 101.22}, "sites": [["Y", "4g", 0, 0.3083, 0], ["Cr", "4i", 0.2393, 0, 0.4044], ["O", "2c", 0, 0, 0.5], ["O", "4i", 0.4112, 0, 0.7214], ["O", "8j", 0.234, 0.1592, 0.2114]], "relaxed_in": "r²SCAN+U (U = 1 eV on Cr)", "starting_structure": "a calculated one from the Alexandria database"}, "values": {"filled_shells": {"Y 4d": {"electrons_per_atom": 1.1, "centre_eV": -3.93, "lower_mark_eV": -5.1, "upper_mark_eV": -1.7}, "Cr 3d": {"electrons_per_atom": 3.9, "centre_eV": -3.5, "lower_mark_eV": -5.2, "upper_mark_eV": -0.1}, "O 2p": {"electrons_per_atom": 4.9, "centre_eV": -3.43, "lower_mark_eV": -5.0, "upper_mark_eV": -1.6}}, "shares_within_0.3_eV_of_the_valence_band_top_percent": {"Cr 3d": 49, "O 2p": 44, "Y 4d": 3, "the rest": 4}, "shares_within_0.3_eV_of_the_conduction_band_bottom_percent": {"Cr 3d": 63, "O 2p": 20, "Y 4d": 9, "the rest": 8}, "shares_of_the_highest_filled_state_percent": {"O 2p": 48, "Cr 3d": 46, "Y 4d": 3, "the rest": 4}, "shares_of_the_lowest_empty_state_percent": {"Cr 3d": 61, "O 2p": 20, "Y 4d": 12, "the rest": 7}}, "ground_state": {"method": "r²SCAN+U", "program": "our DFT code", "energy_above_hull_meV_per_atom": 107, "magnetic_order": "antiferromagnetic"}, "notes_on_the_results": {"notes": ["The remaining notes are on the crystal's structure and ground state.", "Another structure of this formula, one built by analogy with a form of Y₂Mn₂O₇, in space group I4_1/a, lies 69 meV per atom below the crystal.", "The electrons with a U may settle in several states, and this is the lowest that a search found in this cell."]}, "run_times": {"this_property": ["Our DFT code, r²SCAN+U single point with density of states (22 atoms, 80 k-points, 560-point k-mesh for the density of states, spin-polarised): 87 s on 16 vCPUs (AMD EPYC)."]}}